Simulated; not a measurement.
{"formula": "Bi3TiNbO9", "space_group": "P2_1", "property": "lattice thermal conductivity", "of": {"temperature_K": 600}, "method": {"name": "the phonons' Boltzmann equation with three-phonon, four-phonon and isotope scattering, and wave-like tunnelling between branches, on forces from r²SCAN", "program": "The DFT code, phono3py 4.13 and FourPhonon 1.3, with our own scripts for the force constants", "known_error": "In our tests near 300 K, some in PBEsol, crystals that were too anharmonic for this method or had imaginary modes came out at 0.3 to 4 times the measured value."}, "notes": ["The crystal is taken as perfectly ordered, and any mixing of its elements on one kind of site, as in a solid solution, would usually lower the conductivity, and greatly if their masses differ widely.", "An element's sites are numbered in the order in which the structure lists them.", "Wavevectors q are in the reciprocal axes of the conventional cell.", "The vibrations are calculated without spin–orbit coupling, which can shift them with such heavy atoms.", "The remaining notes are on the crystal's structure and ground state.", "With spin–orbit coupling a gap in r²SCAN is usually too narrow, so it needn't be nearer the real one than the gap without."], "caution": "Some of these results are doubtful; see the notes after them.", "structure": {"cell": {"a": 5.398, "b": 5.459, "c": 12.936, "beta": 101.56}, "sites": [["Bi", "2a", 0.0239, -0.0077, 0.1], ["Bi", "2a", 0.2587, 1, 0.4989], ["Bi", "2a", 0.43, 0.9779, 0.8978], ["Ti", "2a", 0.333, 0.5506, 0.6745], ["Nb", "2a", 0.1662, 0.5527, 0.3247], ["O", "2a", 0.0331, 0.5564, 0.1819], ["O", "2a", 0.0304, 0.7925, 0.6309], ["O", "2a", 0.0959, 0.2942, 0.6327], ["O", "2a", 0.2386, 0.7611, -0.0006], ["O", "2a", 0.2602, 0.2611, -0.0001], ["O", "2a", 0.3257, 0.5961, 0.4998], ["O", "2a", 0.3404, 0.5723, 0.8134], ["O", "2a", 0.3676, 0.8733, 0.33], ["O", "2a", 0.4708, 0.3715, 0.3302]], "relaxed_in": "r²SCAN", "starting_structure": "a calculated one from the Materials Project"}, "values": {"conductivity_W_per_m_K": null}, "ground_state": {"method": "r²SCAN", "program": "dft", "energy_above_hull_meV_per_atom": 0, "magnetic_order": "none"}, "notes_on_the_results": {"notes": ["The conductivity isn't settled, since at 600 K the calculated widths of its phonons are on average 23.5% of their frequencies, counting none as over 100%, and we trust this perturbation theory only up to 8%. Without four-phonon scattering, whose calculated rates are unsure once they are so high, the mean width would be 14.1%. The fitted force constants give no imaginary phonon.", "The solution itself came to 1.16 W/(m K), as a mean over directions. That and the figures below may be far off, and count as no values. In our tests, crystals that were too anharmonic mostly came out at 0.4 to 0.9 times their measured conductivities, but CuI at 4 times. The force constants were fitted to the forces in 142 randomly displaced supercells, with Born charges found by perturbation theory with r²SCAN.", "By direction, the solution came to 1.28 W/(m K) along a, 1.25 along b and 0.96 along c.", "The heat capacity is 2.92 MJ/(m³ K). In displacements as large as classical thermal motion's, the cubic forces are 20% of the harmonic ones. The strongest bonds set that figure, which says little of a loosely held atom. Over all the modes, most of which carry little heat, the phonons' widths are on average 23.5% of their frequencies, and would be 14.1% without four-phonon scattering. Four-phonon collisions make 31% of the scattering of those that carry the heat.", "Half of the heat is carried by phonons below 190 cm⁻¹, and nine tenths below 632, in a spectrum that reaches 826. Half is carried by free paths of over 0.22 nm, in modes that hold 5.8% of the heat capacity. Half is carried by phonons that are faster than 1.7 km/s, and half by those that live longer than 0.12 ps. These medians follow whichever modes still carry the heat, so more scattering can raise them.", "By frequency, in steps of 100 cm⁻¹ from zero, the shares of the heat are 41, 10, 10, 11, 11, 5, 5 and 6%, with 1% above 800. By branch, counted from the lowest at each wavevector, the first 6 carry 17, 13, 3, 1, 1 and 1%, and the other 78 together 65%.", "These are the 8 modes with the largest shares of the heat on this mesh of 243 wavevectors, each with its number of equivalent wavevectors, its frequency, speed and lifetime, and their joint share: branch 2 at q = (0, 1/9, 0), ×2, 18 cm⁻¹, 2.5 km/s, 5.5 ps, 3.2%; branch 1 at q = (1/9, 0, 0), ×2, 18 cm⁻¹, 2.5 km/s, 5.2 ps, 3.1%; branch 1 at q = (0, 1/9, 0), ×2, 15 cm⁻¹, 2.3 km/s, 5.3 ps, 2.7%; branch 1 at q = (0, 1/9, 1/3), ×4, 24 cm⁻¹, 2.0 km/s, 2.8 ps, 2.4%; branch 1 at q = (1/9, 0, −1/3), ×2, 20 cm⁻¹, 1.9 km/s, 4.9 ps, 2.2%; branch 2 at q = (1/9, 1/9, 0), ×4, 27 cm⁻¹, 2.2 km/s, 2.2 ps, 1.9%; branch 2 at q = (1/9, 0, 0), ×2, 20 cm⁻¹, 2.6 km/s, 2.7 ps, 1.8%; branch 1 at q = (1/9, 1/9, −1/3), ×4, 24 cm⁻¹, 1.8 km/s, 2.6 ps, 1.6%. The modes nearest Γ also stand for the longer waves that the mesh misses, so their shares, and those of the lowest frequencies, depend on the mesh. The four-phonon rates are sampled at random, so the lifetime and share of a mode that is scattered mostly that way can be far off.", "It would be 11% higher without four-phonon scattering, the same with one isotope of each element, and the same by relaxation times, which treat every collision as resisting the flow. Tunnelling between modes gives 87% of it, or 1.0 W/(m K), which is left out of the shares of the heat above. In grains of 100 nm, whose walls scatter every phonon, it is 1.15 W/(m K), or 99% as much. That includes 1.0 W/(m K) of tunnelling, which was calculated again with the walls' scattering added to the modes' widths. Of the heat in those grains, tunnelling aside, half is carried below 212 cm⁻¹ and nine tenths below 633, and the lowest three branches carry 31%. With tunnelling, the conductivity within such a grain is 1.27 W/(m K) along a, 1.24 along b and 0.96 along c. Tunnelling isn't calculated again for the mean values without four-phonon scattering and with one isotope of each element, but is held at 1.0 W/(m K).", "By the fitted force constants, the lowest optical mode at Γ is 40 cm⁻¹, moving the atoms mostly along b, with 82% of its kinetic energy on Bi (39% on Bi3 and 25% on Bi2); and the lowest mode of the waves that double the cell, at q = (0, 0, 1/2), is 26 cm⁻¹, moving the atoms mostly along b, with 92% of its kinetic energy on Bi (46% on Bi3 and 43% on Bi1). Under 40 cm⁻¹ the fit can be off by tens of cm⁻¹, and can hide a weak instability. A mode can be low because its atoms are heavy, so these shares needn't show which atom is held most loosely.", "At 600 K its phonons are strongly damped. Heat then also shifts their frequencies, which is left out, and can change the value by a third or more.", "A separate calculation of its harmonic spectrum, by frozen waves, found no imaginary mode at its own wavevectors.", "The remaining notes are on the crystal's structure and ground state.", "Without spin–orbit coupling, a wide gap in r²SCAN of an oxide of Bi is typically within about 10% of the measured edge of absorption."]}, "run_times": {"this_property": ["Drawing of randomly displaced supercells: 5 s on 4 vCPUs (AMD EPYC).", "r²SCAN single point, 118 runs: from 6 s (84 atoms, 3 k-points) to 92 s (140 atoms, 2×2×2 k-mesh) on 16 vCPUs, summing to 42 min.", "r²SCAN single point, 28 runs (84 atoms, 2 k-points): 30 to 41 s each on 4 vCPUs (Intel Xeon), summing to 17 min.", "r²SCAN DFPT permittivity and Born charges with their ground state (28 atoms, 30 k-points, further k-points of its own for the field's response): 85 s on 16 vCPUs (Intel Xeon).", "phono3py and FourPhonon, phonon Boltzmann transport with three-phonon scattering and randomly sampled four-phonon processes, after a fit of force constants to given forces (28 atoms, 243 three-phonon q-points): 23 min on 32 vCPUs (AMD EPYC).", "Together these used 25 vCPU-hours."]}}